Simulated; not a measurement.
{"material": "amorphous SiO₂/largely crystalline HfO₂ with an oxide layer of 50% Pr and 50% Zr", "family": "dipole layers between amorphous silica and largely crystalline hafnia", "design": {"dopant": "Zr", "codopant": "Pr", "share": 50}, "added_cations_1e14_per_cm2": {"Pr": 3.63, "Zr": 3.63}, "method": "Learned potentials made this structure. NEP89 quenched the two films, and PET-MAD relaxed them, and then, with every mass set to 25 u, melted the middle of the stack at 5000 K, held it at 3200 K for 4.5 ps, cooled it to 1400 K in 9 ps and then to 100 K, and relaxed it. r²SCAN in our DFT code at 500 eV (PAW, Γ point, dipole correction) then relaxed it for up to 12 steps, towards 0.12 eV/Å. Atoms tagged 0 stayed where the potentials put them, and those tagged 2 moved as one body. The undoped stacks' and crystalline oxides' values were calculated beforehand in our DFT code, with the same PAW files. A threshold shift is the vacuum step of a blank, which is the same stack with a layer of HfO₂, less this stack's. The learned potential is poor for open 4f shells, so it melted La in place of Pr, and only the DFT relaxation tells the two apart. There Pr is trivalent, with its 4f electrons held in the core, so their levels are left out of the gap.", "check_against_measurements": "This method missed its check: for six elements, differences between mean shifts were 0.32 V off, where 0.25 was allowed and predicting no change gives 0.44. That supports a large change's direction, and not its size. The other quantities are unchecked. No measured shift was compared for Pr. No measured shift was compared for Zr.", "limits": "There is no silicon channel, gate metal or fixed charge, and the layer was put at the interface by hand. The potentials have no explicit long-range electrostatics. PET-MAD's energies favour large dipoles more than r²SCAN's do, so it probably exaggerates differences between layers. The slab's free faces can set its gap. The melt's height is fixed by an assumed volume for each oxide, which the added thickness mostly repeats.", "note": "This is one small glass. Its step scatters from glass to glass by 0.6 to 1.2 V, depending on the layer, so only the mean of many is a prediction. A state's shares are as our DFT code divides it among the atoms, and another division would give other shares.", "caution": "Some of these results are doubtful; see the notes after them.", "zero_of_the_shifts": "The blank only adds HfO₂ to HfO₂, which should shift nothing, yet its vacuum step lies 0.26 ± 0.05 V from that of the stack with no layer, for an unknown cause. So the zero of these shifts is unsure by about that much, and those from the blank were mostly more negative than the measured ones.", "threshold_shift_of_all_cells_V": {"mean": -0.477, "standard_error": 0.066, "cells": 127, "mean_from_the_stack_with_no_layer": -0.214}, "r2SCAN": {"vacuum_step_hafnia_less_silica_eV": -1.853, "slab_gap_eV": 4.537, "highest_filled_state_shares": {"Si": 0.03, "O": 0.95, "Hf": 0.0, "Pr": 0.01, "Zr": 0.0}, "lowest_empty_state_shares": {"Si": 0.0, "O": 0.4, "Hf": 0.49, "Pr": 0.01, "Zr": 0.09}, "threshold_shift_V": 0.345, "largest_force_left_eV_per_angstrom": 0.065, "dopants": {"Pr": {"effective_coordination_number": 5.26, "oxygen_bond_angstrom": 2.415, "share_of_its_oxygens_on_Si": 0.57, "share_of_its_oxygens_on_Hf": 0.67}, "Zr": {"effective_coordination_number": 6.21, "oxygen_bond_angstrom": 2.134, "share_of_its_oxygens_on_Si": 0.29, "share_of_its_oxygens_on_Hf": 0.81}}, "Si_O_Si_bridges": 40, "oxygens_on_one_Si": 16, "O_O_bonds": 0}, "structure_from_the_learned_potentials": {"cell_angstrom": [10.5, 10.5, 29.0], "elements": "Si O O O O O O Si O Si O O Si O Si Si O O O O O O O Si O Si Si Si O Si O O Si O Si O O O Si Si O O O O O O Si Si O O O O O O Si Si O O O O O Si Si O O O O Si O Si O Si O Hf Hf O Hf Hf Hf O O Hf Hf O O Hf Hf O Hf O O O O O O O Hf O Hf Hf O O O Hf O O O O O O Hf O O Hf O O O Hf O O O Hf O O O Hf O Hf O O O O O O O Hf Hf O Hf Hf O O O O O O O O O Pr Pr O Pr O O O O O Zr Zr Zr O Zr O Pr O", "tags": "0001010101010001011001101010100111000001011010011110001100101100101111101222212122212212112121222111122122112211111112222221122111212121122121111111111111111111111111", "positions_angstrom": [[4.192, 7.309, 6.142], [10.113, 2.678, 6.818], [5.676, 0.878, 5.02], [5.946, 1.667, 12.802], [7.445, 2.252, 6.526], [7.859, 4.14, 13.849], [2.158, 2.069, 6.297], [7.448, 3.998, 15.4], [2.629, 6.923, 5.914], [4.682, 1.668, 13.86], [1.363, 6.406, 8.243], [2.345, 5.838, 10.609], [7.486, 5.762, 8.476], [6.693, 7.176, 8.363], [5.198, 10.013, 5.839], [8.613, 0.258, 9.691], [8.448, 8.192, 6.276], [7.771, 5.145, 9.959], [1.222, 0.996, 14.142], [10.499, 6.681, 5.875], [5.989, 3.708, 5.152], [3.546, 3.468, 10.26], [0.87, 8.096, 10.441], [3.377, 1.341, 7.092], [1.773, 9.882, 12.081], [1.363, 6.176, 6.615], [0.417, 9.364, 11.368], [5.959, 2.256, 5.902], [5.836, 4.06, 15.475], [1.162, 3.162, 6.978], [6.44, 9.789, 6.86], [9.642, 4.45, 12.042], [1.126, 6.6, 9.829], [10.026, 10.38, 10.435], [8.837, 1.728, 7.123], [5.156, 6.067, 5.783], [8.263, 9.516, 8.679], [6.666, 4.734, 7.522], [5.213, 7.354, 8.98], [9.432, 4.498, 13.651], [4.788, 8.552, 5.236], [6.134, 9.56, 12.916], [4.779, 5.814, 9.512], [4.737, 2.256, 7.002], [7.845, 5.43, 16.13], [1.644, 3.34, 8.534], [6.424, 5.077, 5.928], [9.151, 9.71, 13.952], [10.015, 9.12, 12.717], [3.889, 3.12, 13.887], [10.303, 3.226, 14.22], [8.926, 6.031, 7.793], [8.643, 1.626, 8.73], [3.774, 10.405, 6.508], [6.905, 0.399, 12.4], [8.984, 5.579, 11.004], [4.245, 7.67, 7.74], [7.83, 5.786, 5.428], [5.236, 8.268, 10.268], [1.404, 4.589, 6.292], [1.208, 2.329, 16.748], [2.232, 10.297, 13.602], [8.938, 6.659, 6.282], [8.978, 0.225, 6.51], [9.741, 10.365, 15.323], [2.813, 1.052, 8.59], [10.264, 5.825, 10.095], [2.433, 2.383, 9.565], [1.559, 1.933, 10.813], [3.8, 5.082, 10.571], [8.355, 6.763, 11.853], [8.029, 9.513, 7.068], [0.626, 7.729, 16.353], [9.483, 1.468, 23.553], [4.235, 9.302, 22.452], [0.736, 7.862, 23.977], [5.984, 1.466, 23.554], [10.166, 1.77, 15.709], [9.483, 6.718, 23.552], [0.864, 1.537, 19.83], [2.485, 8.185, 22.16], [7.732, 9.304, 22.455], [2.484, 6.714, 23.549], [4.273, 4.342, 20.308], [0.73, 5.422, 23.919], [0.734, 4.051, 22.451], [9.492, 0.378, 19.787], [7.729, 5.424, 23.926], [2.49, 0.31, 19.898], [0.681, 9.511, 20.284], [7.735, 2.616, 23.979], [6.123, 4.527, 18.097], [5.984, 2.937, 22.164], [9.365, 6.981, 18.106], [7.735, 7.866, 23.98], [4.233, 7.863, 23.978], [7.732, 4.054, 22.454], [0.704, 4.306, 20.338], [9.455, 5.666, 19.837], [7.693, 8.266, 18.708], [9.856, 5.827, 14.448], [2.484, 2.934, 22.158], [4.232, 2.613, 23.978], [4.316, 5.134, 14.151], [7.729, 0.175, 23.928], [9.472, 0.215, 21.968], [8.324, 8.422, 14.488], [7.692, 4.269, 20.244], [0.736, 2.613, 23.977], [2.479, 0.21, 21.967], [4.153, 8.288, 18.656], [2.499, 7.024, 18.073], [7.742, 6.807, 20.099], [2.513, 5.559, 19.808], [4.01, 1.471, 19.345], [5.951, 9.589, 18.31], [4.431, 8.092, 16.524], [0.734, 9.301, 22.451], [9.482, 8.189, 22.164], [5.979, 0.214, 21.968], [0.73, 0.172, 23.921], [4.234, 4.052, 22.451], [2.48, 5.46, 21.966], [2.416, 9.534, 18.336], [9.442, 9.449, 18.36], [5.984, 6.715, 23.553], [5.978, 5.463, 21.966], [5.899, 5.566, 19.908], [4.244, 9.588, 20.312], [4.106, 6.848, 20.087], [4.234, 0.172, 23.924], [9.493, 1.699, 18.077], [5.985, 8.188, 22.164], [7.709, 9.6, 20.287], [9.471, 5.464, 21.967], [5.928, 0.543, 19.712], [0.691, 8.21, 18.499], [9.483, 2.939, 22.164], [2.484, 1.465, 23.551], [0.67, 3.092, 18.57], [4.233, 5.421, 23.922], [9.539, 4.283, 18.343], [7.785, 1.576, 20.018], [2.399, 4.142, 18.366], [5.867, 7.035, 18.451], [7.343, 7.887, 16.66], [7.464, 0.422, 10.866], [8.254, 2.806, 16.137], [2.592, 6.074, 14.218], [4.313, 2.995, 17.408], [1.718, 2.834, 12.762], [3.965, 5.501, 16.248], [6.221, 7.352, 12.1], [5.067, 1.151, 15.336], [3.54, 0.719, 13.19], [8.205, 0.443, 13.408], [4.47, 5.295, 12.065], [5.644, 6.673, 14.442], [7.813, 2.968, 18.515], [9.178, 7.09, 15.878], [5.885, 6.17, 16.573], [2.593, 9.073, 14.592], [2.598, 7.329, 15.782], [6.206, 1.824, 18.091], [6.007, 9.447, 15.428], [0.719, 6.787, 19.912]]}, "structure_after_r2SCAN": {"cell_angstrom": [10.5, 10.5, 29.0], "elements": "Si O O O O O O Si O Si O O Si O Si Si O O O O O O O Si O Si Si Si O Si O O Si O Si O O O Si Si O O O O O O Si Si O O O O O O Si Si O O O O O Si Si O O O O Si O Si O Si O Hf Hf O Hf Hf Hf O O Hf Hf O O Hf Hf O Hf O O O O O O O Hf O Hf Hf O O O Hf O O O O O O Hf O O Hf O O O Hf O O O Hf O O O Hf O Hf O O O O O O O Hf Hf O Hf Hf O O O O O O O O O Pr Pr O Pr O O O O O Zr Zr Zr O Zr O Pr O", "tags": "0001010101010001011001101010100111000001011010011110001100101100101111101222212122212212112121222111122122112211111112222221122111212121122121111111111111111111111111", "positions_angstrom": [[4.192, 7.309, 6.142], [10.113, 2.678, 6.818], [5.676, 0.878, 5.02], [5.751, 1.594, 12.713], [7.445, 2.252, 6.526], [7.666, 3.97, 13.622], [2.158, 2.069, 6.297], [7.196, 3.832, 15.156], [2.629, 6.923, 5.914], [4.45, 1.582, 13.709], [1.363, 6.406, 8.243], [2.36, 5.857, 10.586], [7.486, 5.762, 8.476], [6.693, 7.176, 8.363], [5.198, 10.013, 5.839], [8.54, 0.27, 9.68], [8.448, 8.192, 6.276], [7.752, 5.061, 9.917], [0.952, 0.755, 14.015], [10.499, 6.681, 5.875], [5.989, 3.708, 5.152], [3.522, 3.448, 10.234], [0.649, 7.986, 10.352], [3.377, 1.341, 7.092], [1.651, 9.702, 11.957], [1.363, 6.176, 6.615], [0.26, 9.248, 11.288], [5.959, 2.256, 5.902], [5.587, 3.923, 15.189], [1.162, 3.162, 6.978], [6.44, 9.789, 6.86], [9.584, 4.197, 11.939], [1.083, 6.511, 9.811], [9.918, 10.373, 10.46], [8.837, 1.728, 7.123], [5.156, 6.067, 5.783], [8.263, 9.516, 8.679], [6.666, 4.734, 7.522], [5.213, 7.354, 8.98], [9.256, 4.282, 13.523], [4.788, 8.552, 5.236], [5.953, 9.505, 12.821], [4.75, 5.78, 9.39], [4.737, 2.256, 7.002], [7.591, 5.264, 15.886], [1.644, 3.34, 8.534], [6.424, 5.077, 5.928], [8.912, 9.543, 13.804], [9.868, 8.986, 12.637], [3.634, 3.025, 13.69], [10.06, 3.007, 14.154], [8.926, 6.031, 7.793], [8.643, 1.626, 8.73], [3.774, 10.405, 6.508], [6.728, 0.339, 12.304], [8.997, 5.406, 10.939], [4.245, 7.67, 7.74], [7.83, 5.786, 5.428], [5.246, 8.19, 10.312], [1.404, 4.589, 6.292], [1.02, 2.065, 16.522], [2.041, 10.138, 13.472], [8.938, 6.659, 6.282], [8.978, 0.225, 6.51], [9.461, 10.087, 15.234], [2.813, 1.052, 8.59], [10.313, 5.586, 10.068], [2.417, 2.364, 9.553], [1.495, 1.863, 10.737], [3.789, 5.065, 10.467], [8.43, 6.584, 11.829], [8.029, 9.513, 7.068], [0.373, 7.548, 16.091], [9.21, 1.267, 23.243], [3.962, 9.1, 22.142], [0.464, 7.661, 23.666], [5.711, 1.265, 23.243], [9.908, 1.503, 15.579], [9.21, 6.516, 23.242], [0.588, 1.334, 19.543], [2.212, 7.984, 21.849], [7.46, 9.103, 22.145], [2.212, 6.513, 23.239], [4.006, 4.139, 20.001], [0.458, 5.22, 23.608], [0.461, 3.85, 22.14], [9.232, 0.183, 19.484], [7.456, 5.223, 23.615], [2.225, 0.12, 19.587], [0.419, 9.309, 19.981], [7.462, 2.415, 23.669], [5.866, 4.333, 17.804], [5.712, 2.736, 21.853], [9.102, 6.779, 17.828], [7.462, 7.664, 23.669], [3.961, 7.661, 23.668], [7.46, 3.853, 22.143], [0.444, 4.104, 20.036], [9.193, 5.455, 19.53], [7.433, 8.062, 18.446], [9.682, 5.613, 14.315], [2.211, 2.733, 21.848], [3.959, 2.412, 23.667], [4.117, 5.03, 13.906], [7.456, -0.026, 23.617], [9.199, 0.014, 21.658], [8.012, 8.246, 14.198], [7.427, 4.062, 19.936], [0.464, 2.412, 23.667], [2.207, 0.009, 21.657], [3.884, 8.087, 18.39], [2.234, 6.822, 17.809], [7.492, 6.6, 19.825], [2.248, 5.365, 19.504], [3.717, 1.276, 19.005], [5.688, 9.415, 17.994], [4.18, 7.9, 16.297], [0.462, 9.1, 22.141], [9.21, 7.988, 21.854], [5.706, 0.012, 21.657], [0.458, -0.03, 23.61], [3.961, 3.85, 22.14], [2.208, 5.259, 21.656], [2.147, 9.326, 18.042], [9.176, 9.247, 18.084], [5.712, 6.513, 23.242], [5.705, 5.262, 21.656], [5.634, 5.35, 19.61], [3.981, 9.408, 20.007], [3.837, 6.649, 19.814], [3.962, -0.03, 23.613], [9.256, 1.488, 17.748], [5.712, 7.986, 21.854], [7.421, 9.411, 19.989], [9.199, 5.263, 21.656], [5.657, 0.358, 19.401], [0.429, 8.015, 18.229], [9.211, 2.737, 21.854], [2.211, 1.264, 23.24], [0.433, 2.899, 18.291], [3.961, 5.219, 23.612], [9.295, 4.073, 18.038], [7.545, 1.377, 19.701], [2.141, 3.952, 18.066], [5.613, 6.859, 18.213], [7.09, 7.724, 16.41], [7.325, 0.417, 10.789], [7.929, 2.612, 15.916], [2.365, 5.914, 13.956], [4.046, 2.824, 17.072], [1.456, 2.663, 12.73], [3.728, 5.342, 16.01], [6.29, 7.248, 12.108], [4.777, 1.082, 15.207], [3.307, 0.622, 13.077], [8.049, 0.351, 13.298], [4.53, 5.281, 11.924], [5.435, 6.575, 14.262], [7.542, 2.773, 18.205], [8.928, 6.93, 15.632], [5.647, 6.016, 16.328], [2.443, 8.925, 14.451], [2.342, 7.133, 15.545], [5.929, 1.646, 17.825], [5.705, 9.317, 15.277], [0.447, 6.582, 19.628]]}, "notes_on_the_results": {"known_limit": "Where our DFT code holds a lanthanide's 4f shell in the core, it uses pslibrary's PAW files with an added f projector. That projector was set by agreement with VASP, so a repeat in VASP isn't wholly independent. "}, "run_times": ["melt and quench of 2 cells with the learned potential PET-MAD, 64 runs (166 atoms): 2,256 to 5,454 s each on 4 vCPUs (AMD EPYC, Intel Xeon).", "r²SCAN relaxation in our DFT code, 128 runs (166 atoms): 138 to 1,035 s each on 16 vCPUs (AMD EPYC, Intel Xeon).", "HSE06 single point in our DFT code, 4 runs (166 atoms): 427 to 1,024 s each on 16 vCPUs (AMD EPYC, Intel Xeon)."]}